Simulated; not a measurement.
{"formula": "Ba4Au3Sn", "space_group": "Pmm2", "property": "Mössbauer parameters", "of": {"nucleus": "119Sn"}, "method": {"name": "r²SCAN", "program": "dft", "known_error": "In our tests its isomer shifts missed 27 measured ones by 0.12 mm/s on average, and its splittings were typically a quarter off, and too large for tin(II)."}, "notes": ["The parameters are for atoms at rest. Velocities are for the γ ray of 23.87 keV. The splitting has the sign of eQVzz, for the excited level's tabulated quadrupole moment Q of −132 mb (Stone, IAEA, INDC(NDS)-0833, 2021).", "The isomer shift is against CaSnO₃ or SnO₂, from the density at the nucleus by a straight line that is fitted to the measured shifts of 27 sites. How well it ranks similar crystals hasn't been tested.", "Spin–orbit coupling is left out, which can move the gradients at and beside Au and Sn. In our tests it moved some heavy elements' by next to nothing, and Bi's in Bi₂Se₃ by over half."], "values": {"sites": {"Sn": {"isomer_shift_mm_per_s": 2.06, "quadrupole_splitting_mm_per_s": 1.19, "Vzz_1e21_V_per_m2": -14.4, "asymmetry": 0.07, "Vzz_axis": "along a"}}}, "structure": {"cell": {"a": 4.78, "b": 4.908, "c": 12.05}, "sites": [["Ba", "1a", 0, 0, 0], ["Ba", "1b", 0, 0.5, 0.2834], ["Ba", "1c", 0.5, 0, 0.5023], ["Ba", "1d", 0.5, 0.5, 0.7735], ["Au", "1a", 0, 0, 0.709], ["Au", "1b", 0, 0.5, 0.5669], ["Au", "1c", 0.5, 0, 0.212], ["Sn", "1d", 0.5, 0.5, 0.073]], "relaxed_in": "r²SCAN", "starting_structure": "a calculated one from the Alexandria database"}, "ground_state": {"method": "r²SCAN", "program": "dft", "energy_above_hull_meV_per_atom": 56, "magnetic_order": "none"}, "notes_on_the_results": {"notes": ["By Löwdin's projections, Sn's valence shell holds 1.42 s and 3.09 p electrons, of which the p orbital along the axis of Vzz holds 1.09 electrons, and the two across it 1.00 each on average. These counts move charge from anions to cations, so they compare only between sites with like neighbours, and to about 0.03 electron. In our tests an imbalance of under 0.2 electron followed the gradient poorly. In a few test crystals an s electron was worth about +3.6 mm/s of shift, and a p electron −0.4."]}, "run_times": {"this_property": ["r²SCAN single point with electric field gradients, 2 runs (8 atoms): 22 s (704 k-points) and 35 s (1,430 k-points) on 16 vCPUs (AMD EPYC).", "r²SCAN single point (8 atoms, 336 k-points): 58 s on 4 vCPUs (AMD EPYC).", "Together these used 19 vCPU-minutes."]}}